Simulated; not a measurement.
{"formula": "Na4CdU3N8", "space_group": "R-3m", "property": "point defect", "of": {"defect": "In on Cd's site"}, "method": {"name": "HSE06 supercell at one k-point, with the atoms held where r²SCAN left them after a search in PBEsol, and corrected for its size", "program": "VASP 6.6.1, with our DFT code for the band gap and the permittivities, and pydefect 0.10.1 for the correction"}, "notes": ["Charges from +1 to −1 were calculated, in a supercell of 64 atoms whose images lie 9.7 Å apart. There, at one mean-value k-point, away from Γ, VASP relaxed nine defect structures with PBEsol, and then, with r²SCAN, the best at each charge that the defect held. A relaxation stops, often at its first step in the second functional, once it is predicted to gain under 4 meV more in the first or 8 meV in the second, and that gain is counted. One that runs out of steps may have up to 50 meV left. The size correction (after Kumagai and Oba) uses a static permittivity of 9 to 30 by axis.", "Only the nearest neighbours are listed, so longer bonds may be left out.", "The remaining notes are on the crystal's structure and ground state.", "One of its competing phases is an azide, and r²SCAN makes azides too stable beside N₂. So an azide can seem stable though the real one would release energy by giving off N₂.", "In our tests against measurement, r²SCAN bound U₂N₃ too strongly, by 0.12 to 0.15 eV per atom, though it had UN's formation energy right.", "With spin–orbit coupling a gap in r²SCAN is usually too narrow, so it needn't be nearer the real one than the gap without."], "caution": "Some of these results are doubtful; see the notes after them.", "structure": {"cell": {"a": 6.901, "c": 16.82}, "sites": [["Na", "3a", 0, 0, 0], ["Na", "9e", 0.5, 0, 0], ["Cd", "3b", 0, 0, 0.5], ["U", "9d", 0.5, 0, 0.5], ["N", "6c", 0, 0, 0.23], ["N", "18h", 0.1482, 0.8518, 0.1037]], "relaxed_in": "r²SCAN", "starting_structure": "a calculated one from the Alexandria database"}, "values": {"host_band_gap_eV": 2.27, "stable_charges": [1, 0], "further_charges_may_be_stable": true, "transition_levels": [{"charges": "+1/0", "above_valence_band_eV": 1.29, "below_conduction_band_eV": 0.99}]}, "ground_state": {"method": "r²SCAN", "program": "our DFT code", "energy_above_hull_meV_per_atom": 27, "magnetic_order": "none"}, "notes_on_the_results": {"notes": ["VASP then ran HSE06 on two of the defect's structures and on the perfect cell, with the atoms held. Those are the states that were stable in r²SCAN or might become so, and the hybrid hasn't tested any other charge. The valence-band top is the perfect cell's highest level, moved by r²SCAN's step from its k-point to the true top, and the gap of 2.3 eV is HSE06's by our DFT code. These values leave out spin–orbit coupling, which narrows the ground state's gap by 0.21 eV.", "As the Fermi level rises through the gap, the defect's charge goes from +1 to 0. (+1/0) lies 1.29 eV above the valence-band top and 0.99 eV below the conduction-band bottom. No negative state was found to be stable in the gap (but no starting structure put a second electron into the first one's distortion).", "Counting from the valence-band top, the study from r²SCAN's energies, in the same gap, has (+1/0) at 1.92 eV. That study's energy at a charge of 0 isn't plain r²SCAN's, whose self-interaction tends to spread a carrier. The trapped electron's energy is taken from its orbital, as calculated in the same structure without that carrier.", "At a charge of +1, it has 6 N at 2.37 Å, where Cd had 6 N at 2.45 Å. At a charge of 0, with one unpaired electron and 89% of the atoms' spin on one U, it has 6 N at 2.35 to 2.39 Å, where Cd had 6 N at 2.45 Å.", "With self-interaction taken out, the study in r²SCAN traps an electron 0.36 eV from the conduction-band bottom, at a charge of 0. Methods can differ by half an eV or more on such a carrier, even on one structure.", "Much of the conduction-band bottom lies on U, whose 5f levels r²SCAN misplaces, so the defect's levels are less sure than usual. At a charge of −1 the extra electrons spread widely from each of the search's usual starting structures that settled in PBEsol, whose conduction band lies too low. A DX centre isn't ruled out.", "The remaining notes are on the crystal's structure and ground state.", "At its size, the gap in r²SCAN is typically 20 to 40% too narrow, by our tests, and can be under half the real one."], "on_the_method": {"known_error": "Twenty donors' levels were 0.13 eV from measured ones on average, but the eight deeper than 0.1 eV were 0.3 off and the worst 1.2."}}, "run_times": {"this_property": ["Our DFT code, r²SCAN single point (16 atoms, 50 k-points): 9 s on 4 vCPUs (Intel Xeon).", "Our DFT code, HSE06 single point (16 atoms, 4×4×4 k-mesh): 36 s on 16 vCPUs (Intel Xeon).", "Our DFT code, r²SCAN single point with band energies (16 atoms, 108 k-points, bands at 4 k-points): 18 s on 4 vCPUs (Intel Xeon).", "Our DFT code, r²SCAN DFPT Γ-point phonons, permittivity and Born charges with their ground state (16 atoms, 98 k-points, 256-point k-mesh for the field's response in a reduced basis): 19 min on 16 vCPUs (Intel Xeon).", "pydefect, finite-size charge corrections, 12 runs: 2 to 3 s each on 4 vCPUs, summing to 27 s.", "Its runs, timed or not, include those on the perfect crystal, and the semilocal search for the defect's structures."]}}